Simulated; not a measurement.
{"formula": "K5MnH8", "space_group": "Cmmm", "property": "refractive index and optical absorption", "method": {"name": "r²SCAN by independent particles, moved to HSE06's gap, without excitons, local fields, phonons or spin–orbit coupling", "program": "dft", "known_error": "We have no test on magnets, and in our tests on 54 other crystals with direct gaps over 1.2 eV, it missed the refractive index measured below the gap by 3% on average."}, "notes": ["The onsets share the error of HSE06's gap. In our tests on 44 magnetic insulators of 3d metals, HSE06 missed the measured gap, mostly an edge of absorption, by 0.7 eV on average, and was usually too wide.", "The remaining notes are on the crystal's structure and ground state.", "r²SCAN can choose the wrong magnetic order, or give one to a crystal that really has none."], "caution": "Some of these results are doubtful; see the notes after them.", "structure": {"cell": {"a": 7.661, "b": 10.056, "c": 7.449}, "sites": [["K", "2a", 0, 0, 0], ["K", "8m", 0.25, 0.25, 0.2648], ["Mn", "2d", 0, 0, 0.5], ["H", "4i", 0, 0.2635, 0], ["H", "4j", 0, 0.1671, 0.5], ["H", "8o", 0.1523, 0, 0.3387]], "relaxed_in": "r²SCAN", "starting_structure": "a calculated one, made by putting other elements into a structure from the Materials Project or the Crystallography Open Database and relaxing it with the learned potential PET-OMat"}, "values": {"refractive_index_at_long_wavelengths": 1.55, "electronic_permittivity": 2.39, "refractive_index_at_589_nm": 1.58, "refractive_index_at_589_nm_by_polarisation": {"along a": 1.57, "along b": 1.58, "along c": 1.58}, "birefringence_at_long_wavelengths": 0.015, "birefringence_at_589_nm": 0.017, "abbe_number": null, "onset_of_direct_absorption_at_1_per_μm_eV": 4.62, "onset_above_band_gap_eV": 2.08, "onset_of_direct_absorption_at_10_per_μm_eV": 5.71, "direct_absorption_at_589_nm_per_μm": 0, "efficiency_of_an_ideal_solar_cell_0.5_μm_thick_by_direct_absorption_percent": 1.2}, "ground_state": {"method": "r²SCAN", "program": "dft", "energy_above_hull_meV_per_atom": 57, "magnetic_order": "antiferromagnetic", "kind_of_order_is_decided_in_this_method": false}, "notes_on_the_results": {"notes": ["Every transition is moved up by 1.65 eV, which makes the least direct gap 2.56 eV, as in HSE06. The band gap in HSE06 is 2.54 eV, and without phonons nothing is absorbed between the two.", "The transition across r²SCAN's least direct gap is forbidden or nearly so: its Kane energy 2|p|²/m is under 0.01 eV. No transition at that point up to 3.0 eV higher has a mean Kane energy of 1 eV.", "Direct absorption that is under 1 per μm, but can still matter in a thick piece, begins at the least direct gap of 2.56 eV.", "Some polarisation reaches 1 per μm at 3.65 eV, but from 3.69 to 4.56 eV none does, and only at 5.15 eV do they all. By axis, it is first reached at 5.15 eV along a, 3.65 eV along b and 4.57 eV along c. In between, the strongest absorption falls back to 0.24 per μm, at 4.06 eV.", "Up to 10 eV, the mean ε₂, smoothed by 0.1 eV, has a peak of 4.6 at 6.7 eV.", "The mean index rises by 0.0239 from 656 to 486 nm, for an Abbe number of 24.1, which doesn't count, since the crystal absorbs at or near those wavelengths.", "Sunlight (AM1.5G) offers 5.8 mA/cm² above the band gap of 2.54 eV, of which a film 500 nm thick on a mirror, with no reflection at its front, absorbs 0.6. With only the radiative loss of a perfect absorber with that gap, a film's efficiency would be 1.2%. That is as uncertain as the absorption near the edge.", "The shift exceeds the gap that it corrects, so the strength of the absorption near the edge is uncertain. Where that absorption is strong, the index is uncertain too, even at long wavelengths. In a magnet one shift for all transitions is crude, and those within an ion's own shell, which colour many such crystals, are missing.", "A weaker band lies below the main absorption, and the onset at 1 per μm may be either's.", "The remaining notes are on the crystal's structure and ground state.", "The magnetic order is undecided, since the lowest states are too close to rank with confidence.", "The gap depends on the order: in r²SCAN and on the same k-points, another state, with a net moment of 2.0 μB per formula unit, has a gap that is 0.20 eV narrower.", "Without a U, the gap in r²SCAN of a compound with moments on an open d shell can be several times too narrow."]}, "run_times": {"this_property": ["HSE06 single point with band energies (28 atoms, 16 k-points, bands at 4 k-points, spin-polarised): 39 s on 16 vCPUs (Intel Xeon).", "r²SCAN single point with independent-particle optics (28 atoms, 72 k-points, 36-point k-mesh for the optics, 188 bands, k·p interpolation between the k-points, spin-polarised): 97 s on 16 vCPUs (Intel Xeon).", "r²SCAN single point with independent-particle optics (28 atoms, 72 k-points, 1 k-point for the optics, 50 empty bands, spin-polarised): 33 s on 16 vCPUs (Intel Xeon).", "Together these used 45 vCPU-minutes."]}}